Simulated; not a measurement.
{"material": "Zr₅Si₃ on 6H-SiC(000-1)", "family": "contacts to silicon carbide", "design": {"semiconductor": "6H-SiC", "face": "(000-1)", "contact": "Zr5Si3"}, "name": "Zr₅Si₃ on 6H-SiC(000-1)", "semiconductor": "6H-SiC", "semiconductor_face": "(000-1)", "contact": "Zr5Si3", "contact_structure": "Mn₅Si₃ type", "contact_space_group": "P6_3/mcm", "spin": "none, so any magnetic order is left out", "terminating_element": null, "segregated_element": null, "method": "Periodic cells of alternating semiconductor and contact, each with two interfaces and its own orientation of the contact, which takes the strain. The learned potential PET-MAD chose each cell's endings and arrangement. Our DFT code then relaxed all but the semiconductor's middle in r²SCAN (PAW, 480 eV). A barrier joins r²SCAN's Fermi level to the bulk's HSE06 band edges through the electrostatic potential in that middle, with spin–orbit coupling in the valence edge. It is the named face's, and the interface energy is the mean of that face's and the opposite one's. The interface energy is against the bulk semiconductor and the strained contact, whose strain energy is the learned potential's, at the chemical potentials given, which are in the middle of any range that is left free, and against the pure element for any added atoms. That with no reservoir has each cell at the potentials that favour it least, of those that the two crystals allow. A relaxation has settled once its forces are under 0.12 eV/Å and the next step promises under 0.03 eV, or once they are under 0.35 eV/Å and two steps have gained under 0.03 eV.", "check_against_measurements": {"summary": "This method failed its comparison with measurements on such contacts. Against 8 published barriers of cleanly laid or reacted contacts on bare 6H-SiC, it was 0.39 eV off (root mean square), and 0.18 eV too high on average. Seven more, on oxygen-covered 3C-SiC, were 0.71 eV too low. Over all 15, the difference between two contacts was 0.51 eV off, which is worse than the 0.41 eV of predicting none, and had the right sign in only 12 of 23 pairs that differ by 0.2 eV or more. Most compounds, and interface energies, are unchecked. The calculated gaps are 0.11 to 0.14 eV under the measured ones in Hara's thesis (Kyoto University). So these values are this method's, and aren't known to be a real contact's.", "properties": {}}, "notes": ["with one cell, the barrier is that of the arrangement found, and another search could give a different one", "on this polar face the barrier is rough, as the potential's slope in the semiconductor's middle is followed in a straight line to the face", "every interface is clean and at 0 K; the search lets the outer 3 to 4 Å of each crystal mix, which for a reactive metal can take up most or all of the contact, as that may be only 11 Å thick", "the search is short and can miss the lowest arrangement, and the barriers have no image lowering or band bending", "the k-mesh is shifted to leave out the zone's centre, so states at a band's very edge aren't sampled; a negative barrier means that the Fermi level lies in the band, and its size is rough", "VASP supplied the band edges' small steps from the k-mesh to the true extrema, and the spin–orbit shift", "the search could add or remove outer atoms, so the element that meets the contact needn't be the one that usually ends this face"], "electron_barrier_eV": 0.78, "hole_barrier_eV": 2.12, "hse06_band_gap_eV": 2.91, "interface_energy_J_per_m2": 1.69, "interface_energy_with_no_reservoir_J_per_m2": 1.75, "values_are": "means over the cells", "cells_without_a_result": 0, "barrier_standard_error_eV": 0.27, "barrier_standard_error_is": "from the 0.27 eV by which such a contact's cells usually scatter", "chemical_potentials_against_the_elements_eV": {"Si": -0.36, "C": -0.36, "Zr": -1.19}, "cells": [{"contact_face": "(0001)", "contact_strains_percent": [1.8, 1.8], "area_angstrom2": 57.4, "formula": "C63Si81Zr28", "electron_barrier_eV": 0.78, "hole_barrier_eV": 2.12, "interface_energy_J_per_m2": 1.69, "rough_electron_barrier_at_the_opposite_face_eV": 0.73, "k_mesh": [4, 4, 1], "largest_force_eV_per_angstrom": 0.083, "relaxation_settled": true, "thickest_mixed_layer_angstrom": 0.0, "contact_atoms": 46, "contact_atoms_over_3.6_angstrom_from_the_semiconductors": 32, "structure_from_the_learned_potential": {"lattice_angstrom": [[6.153, 5.329, 0.0], [-7.692, 2.664, 0.0], [-4.621, -0.906, 38.248]], "species": ["Zr", "Zr", "Zr", "Si", "Si", "Si", "Zr", "Zr", "Si", "Si", "Si", "Zr", "Zr", "Zr", "Si", "Si", "Si", "Si", "Si", "Si", "Si", "C", "C", "C", "C", "C", "C", "C", "Si", "Si", "Si", "Si", "Si", "Si", "Si", "C", "C", "C", "C", "C", "C", "C", "Si", "Si", "Si", "Si", "Si", "Si", "Si", "C", "C", "C", "C", "C", "C", "C", "Si", "Si", "Si", "Si", "Si", "Si", "Si", "C", "C", "C", "C", "C", "C", "C", "Si", "Si", "Si", "Si", "Si", "Si", "Si", "C", "C", "C", "C", "C", "C", "C", "Si", "Si", "Si", "Si", "Si", "Si", "Si", "C", "C", "C", "C", "C", "C", "C", "Si", "Si", "Si", "Si", "Si", "Si", "Si", "C", "C", "C", "C", "C", "C", "C", "Si", "Si", "Si", "Si", "Si", "Si", "Si", "C", "C", "C", "C", "C", "C", "C", "Si", "Si", "Si", "Si", "Si", "Si", "Si", "C", "C", "C", "C", "C", "C", "C", "Zr", "Zr", "Zr", "Si", "Si", "Si", "Zr", "Zr", "Zr", "Zr", "Zr", "Si", "Si", "Si", "Zr", "Zr", "Si", "Zr", "Si", "Si", "Zr", "Zr", "Zr", "Zr", "Si", "Si", "Zr", "Zr", "Zr", "Si", "Zr", "Zr"], "cartesian_positions_angstrom": [[-0.416, 5.109, -15.209], [1.954, 2.421, -15.209], [3.098, 5.82, -15.21], [-0.854, 2.338, -15.148], [-5.234, 2.252, -15.147], [-3.119, 6.091, -15.146], [-3.068, 3.56, -13.704], [-7.686, 2.671, -13.413], [-5.51, 4.003, -12.638], [-1.464, 5.452, -12.64], [-2.237, 1.224, -12.635], [3.393, 3.748, -12.544], [1.226, 6.4, -12.543], [0.013, 3.194, -12.543], [1.539, 4.442, -10.465], [-4.636, 4.411, -10.388], [-1.552, 4.475, -10.389], [-3.04, 1.775, -10.386], [-0.076, 7.152, -10.349], [-0.003, 1.687, -10.351], [4.692, 4.486, -10.346], [-0.0, 3.533, -9.857], [3.096, 3.563, -9.855], [1.522, 6.231, -9.856], [-3.076, 3.555, -9.789], [-6.152, 3.558, -9.673], [-1.536, 6.216, -9.672], [-1.542, 0.891, -9.67], [0.001, 3.543, -7.912], [3.086, 3.561, -7.911], [1.528, 6.224, -7.912], [-3.076, 3.555, -7.878], [-6.15, 3.555, -7.819], [-1.539, 6.216, -7.819], [-1.54, 0.893, -7.817], [0.011, 5.318, -7.27], [3.06, 5.328, -7.27], [1.544, 2.682, -7.27], [-3.091, 5.328, -7.251], [-4.605, 2.656, -7.252], [-1.534, 2.681, -7.251], [-1.538, 7.995, -7.213], [-4.609, 2.659, -5.349], [-3.084, 5.329, -5.349], [-1.534, 2.673, -5.349], [0.008, 5.324, -5.358], [0.002, 0.001, -5.33], [1.541, 2.674, -5.358], [3.069, 5.327, -5.358], [-6.147, 3.558, -4.725], [3.076, 3.556, -4.723], [-3.076, 3.553, -4.722], [-1.536, 6.21, -4.725], [-1.544, 0.891, -4.726], [0.004, 3.553, -4.722], [1.538, 6.215, -4.723], [-6.153, 3.553, -2.831], [3.077, 3.553, -2.831], [-3.077, 3.553, -2.831], [-1.538, 6.217, -2.831], [-1.538, 0.888, -2.831], [0.0, 3.553, -2.831], [1.538, 6.217, -2.831], [0.0, 1.776, -2.204], [1.538, 4.441, -2.204], [-4.615, 4.441, -2.204], [4.615, 4.441, -2.204], [-3.077, 1.776, -2.204], [-1.538, 4.441, -2.204], [0.0, 7.105, -2.204], [0.0, 1.776, -0.317], [1.538, 4.441, -0.317], [-4.615, 4.441, -0.317], [4.615, 4.441, -0.317], [-3.077, 1.776, -0.317], [-1.538, 4.441, -0.317], [0.0, 7.105, -0.317], [-4.615, 2.664, 0.307], [-3.077, 5.329, 0.307], [-1.538, 2.664, 0.307], [0.0, 5.329, 0.307], [0.0, 0.0, 0.307], [1.538, 2.664, 0.307], [3.077, 5.329, 0.307], [-4.615, 2.664, 2.2], [-3.077, 5.329, 2.2], [-1.538, 2.664, 2.2], [0.0, 5.329, 2.2], [0.0, 0.0, 2.2], [1.538, 2.664, 2.2], [3.077, 5.329, 2.2], [0.0, 1.776, 2.831], [1.538, 4.441, 2.831], [-4.615, 4.441, 2.831], [4.615, 4.441, 2.831], [-3.077, 1.776, 2.831], [-1.538, 4.441, 2.831], [0.0, 7.105, 2.831], [-0.001, 1.775, 4.719], [1.538, 4.439, 4.719], [-4.616, 4.442, 4.714], [4.615, 4.437, 4.719], [-3.079, 1.772, 4.714], [-1.536, 4.438, 4.714], [0.001, 7.104, 4.719], [-6.151, 3.555, 5.347], [3.076, 3.551, 5.354], [-3.077, 3.55, 5.334], [-1.535, 6.21, 5.347], [-1.544, 0.885, 5.346], [0.001, 3.551, 5.354], [1.538, 6.214, 5.354], [-3.077, 3.549, 7.208], [-1.549, 0.882, 7.229], [-6.151, 3.559, 7.23], [-1.532, 6.206, 7.23], [-0.0, 3.553, 7.239], [3.072, 3.547, 7.239], [1.541, 6.211, 7.239], [-0.0, -0.004, 7.818], [-1.551, 2.665, 7.846], [-3.075, 5.313, 7.847], [-4.606, 2.669, 7.846], [3.069, 5.318, 7.886], [1.535, 2.671, 7.885], [0.009, 5.323, 7.885], [-7.691, 2.661, 9.684], [-3.065, 5.315, 9.731], [-1.551, 2.656, 9.731], [-4.611, 2.675, 9.731], [0.033, 5.356, 9.789], [3.088, 5.283, 9.79], [1.496, 2.672, 9.789], [-1.54, 6.245, 10.355], [-1.509, 0.87, 10.355], [-6.179, 3.531, 10.355], [3.102, 3.49, 10.435], [1.576, 6.266, 10.436], [-0.062, 3.555, 10.434], [-3.076, 3.549, 10.491], [-1.555, 4.819, 12.195], [-2.732, 1.597, 12.196], [-4.937, 4.23, 12.197], [3.821, 4.014, 12.256], [0.036, 2.668, 12.261], [0.762, 6.623, 12.262], [-7.691, 2.658, 12.489], [1.542, 4.438, 13.517], [-3.485, 5.559, 14.83], [-1.129, 2.902, 14.834], [-4.609, 2.193, 14.832], [-0.683, 5.654, 14.812], [3.704, 5.755, 14.815], [1.601, 1.906, 14.817], [0.004, -0.003, 16.017], [1.539, 4.437, 16.221], [4.042, 3.988, 17.544], [-1.496, 4.916, 17.553], [-0.098, 2.495, 17.546], [0.678, 6.827, 17.548], [-5.047, 4.232, 17.555], [-2.682, 1.5, 17.556], [1.541, 4.436, 18.931], [0.002, -0.005, 18.918], [1.635, 1.918, 20.321], [-0.684, 5.612, 20.323], [-1.101, 2.861, 20.318], [-4.655, 2.181, 20.318], [-3.468, 5.599, 20.319], [3.672, 5.771, 20.322], [0.002, -0.005, 21.701], [1.541, 4.432, 21.759]]}, "structure_relaxed_in_r2scan": {"lattice_angstrom": [[6.153, 5.329, 0.0], [-7.692, 2.664, 0.0], [-4.643, -0.922, 38.317]], "species": ["Zr", "Zr", "Zr", "Si", "Si", "Si", "Zr", "Zr", "Si", "Si", "Si", "Zr", "Zr", "Zr", "Si", "Si", "Si", "Si", "Si", "Si", "Si", "C", "C", "C", "C", "C", "C", "C", "Si", "Si", "Si", "Si", "Si", "Si", "Si", "C", "C", "C", "C", "C", "C", "C", "Si", "Si", "Si", "Si", "Si", "Si", "Si", "C", "C", "C", "C", "C", "C", "C", "Si", "Si", "Si", "Si", "Si", "Si", "Si", "C", "C", "C", "C", "C", "C", "C", "Si", "Si", "Si", "Si", "Si", "Si", "Si", "C", "C", "C", "C", "C", "C", "C", "Si", "Si", "Si", "Si", "Si", "Si", "Si", "C", "C", "C", "C", "C", "C", "C", "Si", "Si", "Si", "Si", "Si", "Si", "Si", "C", "C", "C", "C", "C", "C", "C", "Si", "Si", "Si", "Si", "Si", "Si", "Si", "C", "C", "C", "C", "C", "C", "C", "Si", "Si", "Si", "Si", "Si", "Si", "Si", "C", "C", "C", "C", "C", "C", "C", "Zr", "Zr", "Zr", "Si", "Si", "Si", "Zr", "Zr", "Zr", "Zr", "Zr", "Si", "Si", "Si", "Zr", "Zr", "Si", "Zr", "Si", "Si", "Zr", "Zr", "Zr", "Zr", "Si", "Si", "Zr", "Zr", "Zr", "Si", "Zr", "Zr"], "cartesian_positions_angstrom": [[-0.399, 5.114, -15.223], [1.979, 2.467, -15.218], [3.102, 5.848, -15.238], [-0.825, 2.345, -15.191], [-5.238, 2.275, -15.184], [-3.106, 6.12, -15.195], [-3.051, 3.574, -13.802], [-7.68, 2.694, -13.464], [-5.475, 3.988, -12.666], [-1.482, 5.455, -12.663], [-2.252, 1.254, -12.656], [3.399, 3.789, -12.59], [1.188, 6.388, -12.565], [0.034, 3.175, -12.565], [1.542, 4.439, -10.472], [-4.665, 4.395, -10.399], [-1.556, 4.505, -10.404], [-3.012, 1.757, -10.398], [-0.083, 7.144, -10.371], [0.008, 1.681, -10.374], [4.683, 4.485, -10.366], [-0.014, 3.536, -9.846], [3.092, 3.545, -9.831], [1.531, 6.234, -9.84], [-3.078, 3.552, -9.81], [-6.162, 3.543, -9.665], [-1.543, 6.226, -9.667], [-1.527, 0.882, -9.667], [-0.002, 3.543, -7.908], [3.082, 3.553, -7.901], [1.531, 6.221, -7.905], [-3.078, 3.552, -7.889], [-6.157, 3.546, -7.821], [-1.543, 6.22, -7.822], [-1.533, 0.887, -7.822], [0.008, 5.319, -7.262], [3.064, 5.324, -7.261], [1.539, 2.674, -7.26], [-3.089, 5.322, -7.246], [-4.606, 2.655, -7.247], [-1.537, 2.676, -7.249], [-1.539, 7.991, -7.198], [-4.609, 2.658, -5.351], [-3.085, 5.324, -5.35], [-1.537, 2.672, -5.351], [0.006, 5.324, -5.357], [-0.0, -0.001, -5.327], [1.538, 2.671, -5.356], [3.069, 5.325, -5.356], [-6.148, 3.555, -4.72], [3.075, 3.553, -4.72], [-3.077, 3.551, -4.718], [-1.538, 6.209, -4.72], [-1.544, 0.891, -4.72], [0.001, 3.553, -4.72], [1.538, 6.214, -4.719], [-6.153, 3.553, -2.831], [3.077, 3.553, -2.831], [-3.077, 3.553, -2.831], [-1.538, 6.217, -2.831], [-1.538, 0.888, -2.831], [0.0, 3.553, -2.831], [1.538, 6.217, -2.831], [0.0, 1.776, -2.204], [1.538, 4.441, -2.204], [-4.615, 4.441, -2.204], [4.615, 4.441, -2.204], [-3.077, 1.776, -2.204], [-1.538, 4.441, -2.204], [0.0, 7.105, -2.204], [0.0, 1.776, -0.317], [1.538, 4.441, -0.317], [-4.615, 4.441, -0.317], [4.615, 4.441, -0.317], [-3.077, 1.776, -0.317], [-1.538, 4.441, -0.317], [0.0, 7.105, -0.317], [-4.615, 2.664, 0.307], [-3.077, 5.329, 0.307], [-1.538, 2.664, 0.307], [0.0, 5.329, 0.307], [0.0, 0.0, 0.307], [1.538, 2.664, 0.307], [3.077, 5.329, 0.307], [-4.615, 2.664, 2.2], [-3.077, 5.329, 2.2], [-1.538, 2.664, 2.2], [0.0, 5.329, 2.2], [0.0, 0.0, 2.2], [1.538, 2.664, 2.2], [3.077, 5.329, 2.2], [0.0, 1.776, 2.831], [1.538, 4.441, 2.831], [-4.615, 4.441, 2.831], [4.615, 4.441, 2.831], [-3.077, 1.776, 2.831], [-1.538, 4.441, 2.831], [0.0, 7.105, 2.831], [-0.001, 1.776, 4.719], [1.539, 4.441, 4.719], [-4.614, 4.443, 4.714], [4.617, 4.439, 4.719], [-3.078, 1.775, 4.714], [-1.536, 4.439, 4.714], [0.002, 7.107, 4.719], [-6.15, 3.558, 5.344], [3.077, 3.553, 5.35], [-3.076, 3.552, 5.333], [-1.533, 6.212, 5.344], [-1.544, 0.887, 5.344], [0.002, 3.552, 5.35], [1.539, 6.216, 5.35], [-3.075, 3.552, 7.212], [-1.546, 0.889, 7.23], [-6.146, 3.561, 7.23], [-1.532, 6.208, 7.23], [0.002, 3.555, 7.24], [3.077, 3.551, 7.24], [1.543, 6.216, 7.24], [0.002, 0.0, 7.812], [-1.548, 2.668, 7.845], [-3.072, 5.317, 7.845], [-4.604, 2.672, 7.845], [3.071, 5.323, 7.879], [1.54, 2.674, 7.879], [0.011, 5.325, 7.879], [-7.689, 2.664, 9.675], [-3.063, 5.324, 9.736], [-1.545, 2.658, 9.736], [-4.61, 2.675, 9.737], [0.028, 5.356, 9.786], [3.091, 5.294, 9.787], [1.508, 2.672, 9.786], [-1.538, 6.248, 10.349], [-1.507, 0.878, 10.35], [-6.174, 3.534, 10.35], [3.112, 3.511, 10.428], [1.563, 6.264, 10.43], [-0.048, 3.547, 10.427], [-3.072, 3.554, 10.476], [-1.56, 4.841, 12.226], [-2.714, 1.601, 12.23], [-4.953, 4.21, 12.23], [3.794, 4.032, 12.287], [0.056, 2.69, 12.284], [0.765, 6.603, 12.291], [-7.694, 2.665, 12.416], [1.536, 4.439, 13.596], [-3.496, 5.541, 14.868], [-1.122, 2.892, 14.88], [-4.608, 2.186, 14.878], [-0.713, 5.644, 14.833], [3.712, 5.749, 14.844], [1.593, 1.876, 14.839], [-0.008, -0.02, 16.101], [1.513, 4.431, 16.255], [4.018, 3.997, 17.593], [-1.51, 4.916, 17.595], [-0.115, 2.501, 17.6], [0.684, 6.822, 17.602], [-5.055, 4.23, 17.609], [-2.693, 1.51, 17.597], [1.522, 4.434, 18.975], [0.001, -0.007, 18.96], [1.623, 1.918, 20.357], [-0.697, 5.617, 20.351], [-1.116, 2.866, 20.34], [-4.662, 2.176, 20.346], [-3.47, 5.571, 20.339], [3.672, 5.756, 20.354], [-0.001, -0.003, 21.736], [1.524, 4.436, 21.799]]}}], "notes_on_the_results": {"notes": ["the search could add or remove atoms at the chemical potentials given, as if from a reservoir, and the interface energy includes what that gained; had the two crystals been their only source, with pure elements left over, the same cells would give 1.75 J/m², or less if those elements reacted in turn"]}, "run_times": ["structure search with the learned potential PET-MAD (172 atoms): 777 s on 16 vCPUs (AMD EPYC).", "r²SCAN relaxation in our DFT code (172 atoms): 99 s on 16 vCPUs (AMD EPYC).", "r²SCAN single point in our DFT code (172 atoms): 372 s on 16 vCPUs (AMD EPYC)."]}